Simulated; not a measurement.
{"material": "Y2Al3Si2", "space_group": "C2/m (12)", "method": "Plane-wave PAW DFT in our DFT code, on a perfect, fully ordered crystal, which may really be disordered, or stable only at another pressure or temperature. The main method, r²SCAN, relaxed it at 0 K within its space group, and searched its primitive cell for a lower electronic or magnetic state. Its Fermi surface is in r²SCAN, PBEsol, LAK (the meta-GGA of Lebeda, Aschebrock and Kümmel), HSE06 and r²SCAN with spin–orbit coupling, all from that structure and any moments, with no further search. Spin–orbit coupling is left out unless it's named. The interpolated bands were cut into sheets at a row of energies, for a thermal mean at 295 K, and Chambers's formula was summed over the electrons' semiclassical orbits on them, without magnetic breakdown. Except in any section on phonons, the scattering isn't calculated. Every state is assumed to have either the same mean free path λ or the same relaxation time, whose size then cancels from the weak-field Hall coefficient.", "definitions": "The Hall tensor R is that of E = (R B) × J, and is negative for electrons. Its mean is a third of its trace. The Hall density is 1/|eR|, from that mean, and counts the carriers only for a single round pocket. ρλ is the resistivity times an equal path, and its mean is that of the mean conductivity. The Hall mobility is the size of the mean R over the mean resistivity, so in an anisotropic metal it mixes directions. It's left out where the anisotropy is extreme, or puts it above the mobility for every choice of axes. The ballistic conductance is per area of the named plane. x lies along a, y in the plane of a and b, and z at right angles to both.", "tests": "Our tests, as shares of a Hall tensor's largest component (or of 0.5e-10 m³/C, if that is more), for assumed scattering: in the main method, finer meshes and sheets moved about 4,000 metals' tensors at 0 K by a median 0.3%, about one in 100 by over 10%, and the worst by 56%. Our own sum over the triangles stands in for the orbits where the usual sheets failed, where ρλ differs over tenfold between directions, or where the tensors at 0 and 295 K lie very far apart. In PBEsol, VASP with BoltzTraP2 repeated 131 cells of up to 8 atoms within a median 2.5% for equal paths and 5% for equal times, though a tenth were over about 20% off, and the worst 73%. The finer settings moved the mean transverse magnetoresistance at 100 T nm by a median 0.3% of itself and up to 20%, where it's over 0.001%. HSE06's k-mesh is twice as coarse as the others', and neither it nor the phonons' meshes were tested.", "lab_check": "Our Hall coefficients missed their lab check, which was fixed beforehand for equal paths. In 15 nonmagnetic compounds at room temperature, two of them silicides and none an aluminide, the main method's differed from the measured ones by a median 59%, with one sign wrong, and 5 of 14 elements' signs were wrong too. For equal times the compounds' differed by 57%, with no sign wrong. With the phonons' own scattering they differed by 39%, with no sign wrong, in the 14 that gave a value. Most of the measurements are of films or were read off figures, and three doubtful ones were left out. Other studies of three of our worst misses, which we looked for only afterwards, differ from those used by up to tenfold and lie nearer to ours, so these figures may overstate our errors up to twofold.", "with_the_phonons'_scattering": "Its phonons weren't calculated, so its stability is unchecked too.", "Hall_coefficient_at_295_K_for_assumed_scattering_1e-10_m3_C": {"r²SCAN": {"equal_mean_free_paths": {"xx": 3.17, "xz": -1.57, "yy": 7.41, "zx": -1.57, "zz": 4.06, "mean": 4.88}, "equal_relaxation_times": {"xx": 3.52, "xz": -1.16, "yy": 7.7, "zx": -1.02, "zz": 3.52, "mean": 4.91}}, "PBEsol": {"equal_mean_free_paths": {"xx": 3.28, "xz": -1.63, "yy": 7.33, "zx": -1.59, "zz": 4.13, "mean": 4.92}, "equal_relaxation_times": {"xx": 3.6, "xz": -1.31, "yy": 7.66, "zx": -1.13, "zz": 3.43, "mean": 4.89}}, "LAK": {"equal_mean_free_paths": {"xx": 3.1, "xz": -1.41, "yy": 7.68, "zx": -1.44, "zz": 4.15, "mean": 4.98}, "equal_relaxation_times": {"xx": 3.39, "xz": -0.975, "yy": 7.93, "zx": -0.912, "zz": 3.65, "mean": 4.99}}, "HSE06": {"equal_mean_free_paths": {"xx": 2.67, "xz": -1.5, "yy": 8.29, "zx": -1.57, "zz": 4.25, "mean": 5.07}, "equal_relaxation_times": {"xx": 3.11, "xz": -1.12, "yy": 8.68, "zx": -1.08, "zz": 3.64, "mean": 5.14}}, "r²SCAN with spin–orbit coupling": {"equal_mean_free_paths": {"xx": 3.17, "xz": -1.57, "yy": 7.42, "zx": -1.57, "zz": 4.06, "mean": 4.88}, "equal_relaxation_times": {"xx": 3.51, "xz": -1.16, "yy": 7.7, "zx": -1.03, "zz": 3.51, "mean": 4.91}}}, "its_mean_for_equal_paths": {"sign": "All 5 methods with a value have it positive, though they share that assumption.", "range_across_methods_1e-10_m3_C": 0.19, "as_percent_of_their_mean_size": 3.8}, "from_that_mean": {"r²SCAN": {"sign": "as of holes", "Hall_density_1e22_per_cm3": 1.28, "Hall_density_per_atom": 0.244, "Hall_mobility_for_each_nm_of_path_cm2_V_s": 2.5}, "PBEsol": {"sign": "as of holes", "Hall_density_1e22_per_cm3": 1.27, "Hall_density_per_atom": 0.242, "Hall_mobility_for_each_nm_of_path_cm2_V_s": 2.5}, "LAK": {"sign": "as of holes", "Hall_density_1e22_per_cm3": 1.25, "Hall_density_per_atom": 0.239, "Hall_mobility_for_each_nm_of_path_cm2_V_s": 2.53}, "HSE06": {"sign": "as of holes", "Hall_density_1e22_per_cm3": 1.23, "Hall_density_per_atom": 0.234, "Hall_mobility_for_each_nm_of_path_cm2_V_s": 2.54}, "r²SCAN with spin–orbit coupling": {"sign": "as of holes", "Hall_density_1e22_per_cm3": 1.28, "Hall_density_per_atom": 0.243, "Hall_mobility_for_each_nm_of_path_cm2_V_s": 2.5}}, "by_band_in_r²SCAN_for_equal_paths": {"about": "The bands near the Fermi level, upwards in energy, but for those with next to no part. Two that a screw axis sticks together on a face of the zone count as one.", "bands": [{"percent_of_the_conductivity": 26.5, "part_of_the_mean_Hall_coefficient_1e-10_m3_C": 4.19}, {"percent_of_the_conductivity": 73.5, "part_of_the_mean_Hall_coefficient_1e-10_m3_C": 0.689}]}, "magnetoresistance": {"about": "The rise of the resistivity in a field, in % and to no finer than 0.001, for equal paths. It depends only on the field times the path. A mean is over fields and currents along x, y and z. These values have no lab check.", "transverse_mean": {"r²SCAN": {"100 T nm": 1.4, "1000 T nm": 45.0}, "PBEsol": {"100 T nm": 1.4, "1000 T nm": 45.0}, "LAK": {"100 T nm": 1.3, "1000 T nm": 44.0}, "HSE06": {"100 T nm": 1.3, "1000 T nm": 44.0}, "r²SCAN with spin–orbit coupling": {"100 T nm": 1.4, "1000 T nm": 45.0}}, "longitudinal_mean": {"r²SCAN": {"100 T nm": 0.96, "1000 T nm": 32.0}, "PBEsol": {"100 T nm": 0.99, "1000 T nm": 32.0}, "LAK": {"100 T nm": 0.96, "1000 T nm": 32.0}, "HSE06": {"100 T nm": 0.96, "1000 T nm": 32.0}, "r²SCAN with spin–orbit coupling": {"100 T nm": 0.95, "1000 T nm": 32.0}}, "in_r²SCAN_at_100_T_nm": {"field along x": {"current along x": 1.0, "current along y": 1.4, "current along z": 1.4}, "field along y": {"current along x": 1.3, "current along y": 0.84, "current along z": 1.4}, "field along z": {"current along x": 1.5, "current along y": 1.3, "current along z": 1.0}}}, "Fermi_surface": {"r²SCAN": {"rho_lambda_1e-16_ohm_m2": {"xx": 19.3, "xz": -2.47, "yy": 19.3, "zx": -2.47, "zz": 20.8, "mean": 19.6}, "mean_speed_1e5_m_s": 7.41, "ballistic_conductance_1e15_S_m2": {"(001)": 0.382, "(100)": 0.406, "(010)": 0.388, "(110)": 0.39, "(101)": 0.393, "(011)": 0.382, "(111)": 0.39}}, "PBEsol": {"rho_lambda_1e-16_ohm_m2": {"xx": 19.3, "xz": -2.21, "yy": 19.3, "zx": -2.21, "zz": 20.9, "mean": 19.6}, "mean_speed_1e5_m_s": 6.88, "ballistic_conductance_1e15_S_m2": {"(001)": 0.38, "(100)": 0.403, "(010)": 0.387, "(110)": 0.389, "(101)": 0.389, "(011)": 0.381, "(111)": 0.388}}, "LAK": {"rho_lambda_1e-16_ohm_m2": {"xx": 19.4, "xz": -2.54, "yy": 19.5, "zx": -2.54, "zz": 20.8, "mean": 19.7}, "mean_speed_1e5_m_s": 7.62, "ballistic_conductance_1e15_S_m2": {"(001)": 0.381, "(100)": 0.404, "(010)": 0.384, "(110)": 0.386, "(101)": 0.391, "(011)": 0.378, "(111)": 0.387}}, "HSE06": {"rho_lambda_1e-16_ohm_m2": {"xx": 19.6, "xz": -2.49, "yy": 19.6, "zx": -2.49, "zz": 21.2, "mean": 19.9}, "mean_speed_1e5_m_s": 8.22, "ballistic_conductance_1e15_S_m2": {"(001)": 0.374, "(100)": 0.398, "(010)": 0.381, "(110)": 0.383, "(101)": 0.384, "(011)": 0.375, "(111)": 0.382}}, "r²SCAN with spin–orbit coupling": {"rho_lambda_1e-16_ohm_m2": {"xx": 19.3, "xz": -2.47, "yy": 19.3, "zx": -2.47, "zz": 20.8, "mean": 19.6}, "mean_speed_1e5_m_s": 7.41, "ballistic_conductance_1e15_S_m2": {"(001)": 0.382, "(100)": 0.406, "(010)": 0.388, "(110)": 0.39, "(101)": 0.393, "(011)": 0.382, "(111)": 0.39}}}, "at_0_K": {"Hall_coefficient_1e-10_m3_C": {"r²SCAN": {"equal_mean_free_paths": {"xx": 3.04, "xz": -1.66, "yy": 7.41, "zx": -1.67, "zz": 4.11, "mean": 4.85}, "equal_relaxation_times": {"xx": 3.47, "xz": -1.19, "yy": 7.68, "zx": -1.06, "zz": 3.5, "mean": 4.88}}}, "largest_change_of_a_component_with_finer_meshes_and_sheets_in_r²SCAN": {"equal_mean_free_paths": {"1e-10_m3_C": 0.011, "percent_of_the_largest_component": 0.1}, "equal_relaxation_times": {"1e-10_m3_C": 0.02, "percent_of_the_largest_component": 0.3}}}, "copper_calculated_likewise": {"Hall_coefficient_at_295_K_1e-10_m3_C": {"with_the_phonons'_scattering": {"r²SCAN": -0.399, "PBEsol": -0.389, "RPBE": -0.477}, "equal_mean_free_paths": {"r²SCAN": -0.357, "PBEsol": -0.358, "LAK": -0.35, "HSE06": -0.375}, "equal_relaxation_times": {"r²SCAN": -0.452, "PBEsol": -0.453, "LAK": -0.444, "HSE06": -0.472}}, "transverse_magnetoresistance_at_100_T_nm_percent": {"r²SCAN": 0.027, "PBEsol": 0.027, "LAK": 0.027, "HSE06": 0.028}}, "structure_in_r²SCAN": {"conventional_cell": {"lengths_A": [10.1698, 4.0402, 6.611], "angles_deg": [90.0, 101.13, 90.0]}, "primitive_vectors_A": [[5.0849, -2.0201, 0.0], [5.0849, 2.0201, 0.0], [-1.2767, 0.0, 6.4866]], "fractional_sites": [["Y", 0.3798, 0.3798, 0.6778], ["Y", 0.6202, 0.6202, 0.3222], ["Al", 0.0, 0.0, 0.0], ["Al", 0.3065, 0.3065, 0.132], ["Al", 0.6935, 0.6935, 0.868], ["Si", 0.092, 0.092, 0.6413], ["Si", 0.908, 0.908, 0.3587]]}, "run_times": ["r²SCAN relaxation of the crystal, with a search for lower electronic states, in our DFT code (7 atoms): 111 s on 32 vCPUs (AMD EPYC).", "r²SCAN Fermi sheets at 295 K, with their orbits in a magnetic field, in our DFT code (7 atoms): 183 s on 16 vCPUs (AMD EPYC).", "r²SCAN Fermi sheets at 0 K, with their orbits in a magnetic field, in our DFT code, 2 runs (7 atoms): 31 to 128 s each on 16 vCPUs (AMD EPYC 9755, Intel Xeon).", "PBEsol Fermi sheets at 295 K, with their orbits in a magnetic field, in our DFT code (7 atoms): 126 s on 16 vCPUs (Intel Xeon).", "LAK Fermi sheets at 295 K, with their orbits in a magnetic field, in our DFT code (7 atoms): 148 s on 16 vCPUs (Intel Xeon).", "HSE06 Fermi sheets at 295 K, with their orbits in a magnetic field, in our DFT code (7 atoms): 212 s on 16 vCPUs (AMD EPYC).", "r²SCAN with spin–orbit coupling Fermi sheets at 295 K, with their orbits in a magnetic field, in our DFT code (7 atoms): 143 s on 16 vCPUs (AMD EPYC)."]}